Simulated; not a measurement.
{"material": "Mg₂Er on ZnO(000-1)", "family": "contacts to zinc oxide and gallium oxide", "design": {"semiconductor": "ZnO", "face": "(000-1)", "contact": "Mg2Er"}, "name": "Mg₂Er on ZnO(000-1)", "semiconductor": "ZnO", "semiconductor_face": "(000-1)", "contact": "Mg2Er", "contact_structure": "relaxed from COD 1524755", "contact_space_group": "P6_3/mmc", "spin": "none, so any magnetic order is left out", "terminating_element": null, "segregated_element": null, "method": "Periodic cells of alternating semiconductor and contact, each with two interfaces and its own orientation of the contact, which takes the strain. The learned potential PET-MAD chose each cell's endings and arrangement. Our DFT code then relaxed all but the semiconductor's middle in r²SCAN (PAW, 480 eV). That build's own runs of the bulk crystals set its energies and levels against tables of the crystals' lattices, energies of formation and HSE06 band edges. A barrier joins r²SCAN's Fermi level to the bulk's HSE06 band edges through the electrostatic potential in that middle, with spin–orbit coupling in the valence edge. It is the named face's, and the interface energy is the mean of that face's and the opposite one's. The interface energy is against the bulk semiconductor and the strained contact, whose strain energy is the learned potential's, at the chemical potentials given, which are in the middle of any range that is left free, and against the pure element for any added atoms. That with no reservoir has each cell at the potentials that favour it least, of those that the two crystals allow. A relaxation has settled once its forces are under 0.12 eV/Å and the next step promises under 0.03 eV, or once they are under 0.35 eV/Å and two steps have gained under 0.03 eV.", "check_against_measurements": {"summary": "This method failed its comparison with measurements on such contacts. Against published electron barriers of 28 contacts on ZnO and β-Ga₂O₃, it was 0.57 eV off (root mean square), and 0.28 eV too low on average. The difference between two contacts was 0.75 eV off, which is worse than the 0.25 eV of predicting none, as it makes barriers vary with the metal far more than measured ones do. Compounds and interface energies are unchecked. That comparison came before the search was made to favour stoichiometric faces, and a rerun of most of its cases was still worse than predicting none. The calculated gaps of ZnO and β-Ga₂O₃ are only 2.50 and 4.19 eV, against a measured 3.35 (as quoted in Allen's thesis, University of Canterbury, 2008) and 4.88 (as quoted by Mock et al., Physical Review B 96, 245205, 2017), so hole barriers are probably too low. So these values are this method's, and aren't known to be a real contact's.", "properties": {}}, "notes": ["on this polar face the barrier is rough, as the potential's slope in the semiconductor's middle is followed in a straight line to the face", "the 4f electrons of Er are held in the core, as for a trivalent atom", "every interface is clean and at 0 K; the search lets the outer 3 to 4 Å of each crystal mix, which for a reactive metal can take up most or all of the contact, as that may be only 11 Å thick", "the search is short and can miss the lowest arrangement, and the barriers have no image lowering or band bending", "the k-mesh is shifted to leave out the zone's centre, so states at a band's very edge aren't sampled; a negative barrier means that the Fermi level lies in the band, and its size is rough", "VASP supplied the band edges' small steps from the k-mesh to the true extrema, and the spin–orbit shift", "the learned potential was given Y in place of Er", "in choosing the cells, any more or less O than a stoichiometric face has was priced at whichever end of the semiconductor's range of chemical potentials favours it least", "the search could add or remove outer atoms, so the element that meets the contact needn't be the one that usually ends this face"], "caution": "Some of these results are doubtful; see the notes after them.", "electron_barrier_eV": -0.18, "hole_barrier_eV": 2.68, "hse06_band_gap_eV": 2.5, "interface_energy_J_per_m2": -8.88, "interface_energy_with_no_reservoir_J_per_m2": -6.42, "values_are": "means over the cells", "cells_without_a_result": 0, "barrier_standard_error_eV": 0.27, "barrier_standard_error_is": "from the 0.27 eV by which such a contact's cells usually scatter", "chemical_potentials_against_the_elements_eV": {"Zn": -1.64, "O": -1.64, "Mg": -0.06, "Er": -0.12}, "cells": [{"contact_face": "(0001)", "contact_strains_percent": [-6.5, -6.5], "area_angstrom2": 27.3, "formula": "Er9Mg15O29Zn24", "electron_barrier_eV": -0.18, "hole_barrier_eV": 2.68, "interface_energy_J_per_m2": -8.88, "rough_electron_barrier_at_the_opposite_face_eV": 0.25, "depth_of_the_deepest_atom_whose_bonding_differs_from_the_bulks_angstrom": 5.2, "k_mesh": [6, 6, 1], "largest_force_eV_per_angstrom": 0.073, "relaxation_settled": true, "thickest_mixed_layer_angstrom": 4.8, "contact_atoms": 24, "contact_atoms_over_3.6_angstrom_from_the_semiconductors": 9, "structure_from_the_learned_potential": {"lattice_angstrom": [[4.858, 2.805, 0.0], [-4.858, 2.805, 0.0], [1.633, 0.456, 42.377]], "species": ["Mg", "Mg", "O", "O", "O", "Er", "Mg", "Er", "O", "O", "O", "Mg", "Er", "Zn", "Zn", "Zn", "Zn", "Zn", "Zn", "O", "O", "O", "Zn", "Zn", "Zn", "O", "O", "O", "Zn", "Zn", "Zn", "O", "O", "O", "Zn", "Zn", "Zn", "O", "O", "O", "Zn", "Zn", "Zn", "O", "O", "O", "Zn", "Zn", "Zn", "O", "O", "O", "Zn", "Zn", "Zn", "O", "Mg", "Mg", "O", "Er", "O", "O", "Mg", "Er", "O", "Mg", "Mg", "Mg", "Er", "Mg", "Er", "Mg", "Mg", "Mg", "Er", "Mg", "Er"], "cartesian_positions_angstrom": [[-1.318, 3.487, -15.184], [0.771, 1.329, -14.305], [0.628, 3.42, -14.151], [-2.372, 3.456, -13.508], [-0.492, 0.652, -12.965], [-2.565, 1.365, -12.646], [-0.882, 4.33, -12.532], [0.516, 1.204, -10.939], [0.59, 4.507, -11.126], [2.462, 2.344, -11.092], [-1.419, 2.345, -10.904], [-1.067, 4.049, -9.908], [-2.638, 1.224, -9.221], [-0.124, 0.056, -8.056], [2.12, 1.208, -7.733], [-0.103, 2.623, -7.759], [-1.624, 2.79, -5.595], [0.005, 0.031, -5.544], [1.621, 2.824, -5.705], [1.645, 0.95, -4.898], [-1.651, 0.931, -4.915], [0.005, 3.748, -4.929], [1.619, 0.935, -2.929], [-1.619, 0.935, -2.929], [0.0, 3.74, -2.929], [-1.619, 2.805, -2.296], [0.0, 0.0, -2.296], [1.619, 2.805, -2.296], [-1.619, 2.805, -0.316], [0.0, 0.0, -0.316], [1.619, 2.805, -0.316], [1.619, 0.935, 0.316], [-1.619, 0.935, 0.316], [0.0, 3.74, 0.316], [1.619, 0.935, 2.296], [-1.619, 0.935, 2.296], [0.0, 3.74, 2.296], [-1.619, 2.805, 2.929], [0.0, 0.0, 2.929], [1.619, 2.805, 2.929], [-1.627, 2.805, 4.892], [0.003, 0.002, 4.88], [1.62, 2.789, 4.904], [1.613, 0.919, 5.572], [-1.614, 0.933, 5.536], [-0.003, 3.746, 5.527], [-0.005, 3.789, 7.475], [-1.581, 0.938, 7.486], [-3.258, 3.676, 7.536], [1.615, 2.806, 8.035], [-1.592, 2.803, 8.145], [4.842, 2.797, 8.283], [1.639, 2.641, 9.944], [-1.2, 2.805, 10.086], [4.218, 2.764, 10.219], [-4.311, 2.373, 11.786], [-2.488, 1.617, 12.13], [1.132, 1.429, 12.258], [2.412, 2.894, 13.434], [-0.62, 4.257, 13.399], [-0.134, 2.089, 13.676], [-2.536, 3.043, 13.634], [1.286, 1.387, 14.852], [-1.755, 1.386, 15.076], [-0.112, -0.176, 15.241], [0.609, 2.769, 17.553], [0.45, -0.074, 17.196], [2.939, 1.263, 17.484], [-1.881, 1.391, 19.285], [1.35, 1.384, 20.003], [-0.267, 4.203, 20.517], [-0.286, 1.392, 22.507], [2.174, 2.818, 22.517], [-2.686, 2.778, 22.494], [-0.281, 4.2, 24.217], [1.363, 1.369, 25.233], [-1.835, 1.385, 25.917]]}, "structure_relaxed_in_r2scan": {"lattice_angstrom": [[4.858, 2.805, 0.0], [-4.858, 2.805, 0.0], [1.708, 0.438, 42.188]], "species": ["Mg", "Mg", "O", "O", "O", "Er", "Mg", "Er", "O", "O", "O", "Mg", "Er", "Zn", "Zn", "Zn", "Zn", "Zn", "Zn", "O", "O", "O", "Zn", "Zn", "Zn", "O", "O", "O", "Zn", "Zn", "Zn", "O", "O", "O", "Zn", "Zn", "Zn", "O", "O", "O", "Zn", "Zn", "Zn", "O", "O", "O", "Zn", "Zn", "Zn", "O", "O", "O", "Zn", "Zn", "Zn", "O", "Mg", "Mg", "O", "Er", "O", "O", "Mg", "Er", "O", "Mg", "Mg", "Mg", "Er", "Mg", "Er", "Mg", "Mg", "Mg", "Er", "Mg", "Er"], "cartesian_positions_angstrom": [[-1.433, 3.456, -15.173], [0.751, 1.336, -14.26], [0.668, 3.448, -14.112], [-2.38, 3.435, -13.456], [-0.52, 0.696, -12.921], [-2.569, 1.395, -12.6], [-0.893, 4.371, -12.538], [0.472, 1.217, -10.919], [0.568, 4.552, -11.104], [2.388, 2.365, -11.115], [-1.446, 2.323, -10.869], [-1.153, 4.055, -9.903], [-2.712, 1.238, -9.294], [-0.248, 0.044, -8.032], [2.029, 1.225, -7.794], [-0.138, 2.628, -7.785], [-1.582, 2.789, -5.572], [0.058, 0.022, -5.544], [1.664, 2.801, -5.697], [1.688, 0.937, -4.886], [-1.613, 0.924, -4.915], [0.053, 3.736, -4.923], [1.619, 0.935, -2.929], [-1.619, 0.935, -2.929], [0.0, 3.74, -2.929], [-1.619, 2.805, -2.296], [0.0, 0.0, -2.296], [1.619, 2.805, -2.296], [-1.619, 2.805, -0.316], [0.0, 0.0, -0.316], [1.619, 2.805, -0.316], [1.619, 0.935, 0.316], [-1.619, 0.935, 0.316], [0.0, 3.74, 0.316], [1.619, 0.935, 2.296], [-1.619, 0.935, 2.296], [0.0, 3.74, 2.296], [-1.619, 2.805, 2.929], [0.0, 0.0, 2.929], [1.619, 2.805, 2.929], [-1.602, 2.789, 4.904], [0.036, -0.014, 4.889], [1.645, 2.766, 4.919], [1.641, 0.897, 5.583], [-1.585, 0.913, 5.523], [0.024, 3.729, 5.522], [0.045, 3.754, 7.482], [-1.53, 0.9, 7.485], [-3.201, 3.641, 7.576], [1.672, 2.767, 8.008], [-1.526, 2.758, 8.136], [4.886, 2.759, 8.283], [1.635, 2.674, 9.942], [-1.05, 2.685, 10.078], [4.181, 2.687, 10.219], [-4.42, 2.512, 11.837], [-2.608, 1.716, 12.037], [1.06, 1.57, 12.274], [2.437, 3.014, 13.373], [-0.693, 4.371, 13.413], [-0.111, 2.261, 13.772], [-2.568, 3.13, 13.623], [1.249, 1.406, 14.889], [-1.765, 1.492, 14.966], [-0.198, -0.089, 15.207], [0.598, 2.8, 17.569], [0.378, -0.05, 17.152], [2.905, 1.233, 17.484], [-1.885, 1.396, 19.291], [1.314, 1.365, 19.959], [-0.309, 4.187, 20.525], [-0.332, 1.356, 22.469], [2.12, 2.786, 22.481], [-2.741, 2.743, 22.448], [-0.352, 4.148, 24.123], [1.286, 1.326, 25.142], [-1.842, 1.36, 25.891]]}}], "notes_on_the_results": {"notes": ["in cell 1 one or more of the contact's atoms have at least four O neighbours, as in their oxide, which the mixed layer's thickness can miss; the barrier is that of this reacted interface", "in cell 1 the two interfaces together hold much more O than the semiconductor's formula gives, as the search could add and remove atoms; a real contact with less O to draw on could have another barrier", "at electron barriers under 0.37 eV the Fermi level is inside r²SCAN's own conduction band, whose electrons may hold the barrier up", "in its cell the two crystals have mixed, so the interface isn't abrupt: the barrier there is that of the mixed layer found, and not of the contact's own crystal and face, and the interface energy includes the heat of that reaction, as far as this thin cell and short search let it go", "the search could add or remove atoms at the chemical potentials given, as if from a reservoir, and the interface energy includes what that gained; had the two crystals been their only source, with pure elements left over, the same cells would give −6.42 J/m², or less if those elements reacted in turn", "the bulk lattices, and any relaxation that isn't's, with its printed forces, are from older builds, which hold a lanthanide's 4f shell in the core by other PAW files: pslibrary's, with an added f projector"]}, "run_times": ["structure search with the learned potential PET-MAD, 2 runs (77 to 148 atoms): 479 to 577 s each on 16 vCPUs (AMD EPYC, Intel Xeon).", "r²SCAN relaxation in our DFT code (77 atoms): 111 s on 16 vCPUs (AMD EPYC).", "r²SCAN single point of a contact's cell in our DFT code (77 atoms): 56 s on 16 vCPUs (AMD EPYC).", "r²SCAN single point of the bulk semiconductor in our DFT code (4 atoms): 3 s on 16 vCPUs (AMD EPYC).", "r²SCAN single points of the bulk references in our DFT code, 6 runs (2 to 12 atoms): 3 to 40 s each on 8 vCPUs (AMD EPYC, Intel Xeon)."]}